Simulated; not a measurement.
{"formula": "Sr3Ge2B6O16", "space_group": "P-1", "property": "point defect", "of": {"defect": "interstitial H"}, "method": {"name": "HSE06 supercell at one k-point, with the atoms held where r²SCAN left them after a search in PBEsol, and corrected for its size", "program": "VASP 6.6.1, with our DFT code for the band gap and the permittivities, and pydefect 0.10.1 for the correction", "known_error": "Hydrogen's levels were 0.09 eV from measured ones on average in eight semiconductors, though in wide gaps it came out deep where a shallow state is also seen."}, "notes": ["Charges from +1 to −1 were calculated, in a supercell of 108 atoms whose images lie 10.2 Å apart. There, at one mean-value k-point, away from Γ, VASP relaxed ten defect structures with PBEsol, and then, with r²SCAN, the best at each charge that the defect held. A relaxation stops, often at its first step in the second functional, once it is predicted to gain under 4 meV more in the first or 8 meV in the second, and that gain is counted. One that runs out of steps may have up to 50 meV left. The size correction (after Kumagai and Oba) uses a static permittivity of 7.4 to 9.2 by axis.", "Only its likeliest places were calculated, so a lower one may have been missed. Only the nearest neighbours are listed, so longer bonds may be left out.", "The remaining notes are on the crystal's structure and ground state.", "The gap in r²SCAN is typically 20 to 30% too narrow, by our tests."], "caution": "Some of these results are doubtful; see the notes after them.", "structure": {"cell": {"a": 5.005, "b": 7.343, "c": 8.483, "alpha": 76.49, "beta": 77.2, "gamma": 89.74}, "sites": [["Sr", "1a", 0, 0, 0], ["Sr", "2i", 0.0967, 0.593, 0.7575], ["Ge", "2i", 0.2991, 0.1856, 0.553], ["B", "2i", 0.2707, 0.7422, 0.3042], ["B", "2i", 0.46, 0.3117, 0.9606], ["B", "2i", 0.4611, 0.0903, 0.2409], ["O", "2i", 0.0293, 0.3074, 0.6406], ["O", "2i", 0.1869, 0.3216, 0.9883], ["O", "2i", 0.266, 0.1827, 0.3535], ["O", "2i", 0.2935, 0.9639, 0.6885], ["O", "2i", 0.3312, 0.9347, 0.2043], ["O", "2i", 0.3748, 0.6112, 0.1974], ["O", "2i", 0.3871, 0.704, 0.454], ["O", "2i", 0.409, 0.7719, 0.9147]], "relaxed_in": "r²SCAN", "starting_structure": "a measured one from the Crystallography Open Database"}, "values": {"host_band_gap_eV": 6.61, "stable_charges": [1, -1], "transition_levels": [{"charges": "+1/-1", "above_valence_band_eV": 3.9, "below_conduction_band_eV": 2.71}]}, "ground_state": {"method": "r²SCAN", "program": "our DFT code", "energy_above_hull_meV_per_atom": 0, "magnetic_order": "none"}, "notes_on_the_results": {"notes": ["VASP then ran HSE06 on four of the defect's structures and on the perfect cell, with the atoms held. Those are the states that were stable in r²SCAN or might become so, and the hybrid hasn't tested any other charge. The valence-band top is the perfect cell's highest level, moved by r²SCAN's step from its k-point to the true top, and the gap of 6.6 eV is HSE06's by our DFT code.", "As the Fermi level rises through the gap, the defect's charge goes from +1 to −1. (+1/−1) lies 3.90 eV above the valence-band top and 2.71 eV below the conduction-band bottom. It takes more than one electron at once (negative U), and there the charge 0 lies 1.46 eV higher.", "Counting from the valence-band top, the study from r²SCAN's energies, in the same gap, has (+1/−1) at 3.81 eV.", "At a charge of +1, it has 1 O at 1.02 Å. At a charge of −1, it has 1 Ge at 1.56 Å.", "HSE06 often makes so wide a gap too narrow, by a few tenths of an eV or, in the widest, by over 2 eV, so levels may lie further from one edge or both than is given, and one just inside the true gap may be missed."]}, "run_times": {"this_property": ["Our DFT code, r²SCAN single point (27 atoms, 36 k-points): 20 s on 4 vCPUs (Intel Xeon).", "Our DFT code, HSE06 single point with band energies (27 atoms, 24 k-points, bands at 1 k-point): 2.9 min on 16 vCPUs (Intel Xeon).", "Our DFT code, r²SCAN single point with band energies (27 atoms, 72 k-points, bands at 4 k-points): 16 s on 16 vCPUs (Intel Xeon).", "Our DFT code, r²SCAN DFPT Γ-point phonons, permittivity and Born charges with their ground state (27 atoms, 36 k-points, further k-points of its own for the field's response): 73 s on 16 vCPUs (AMD EPYC).", "pydefect, finite-size charge corrections, 16 runs: 2 to 4 s each on 4 vCPUs, summing to 41 s.", "Its runs, timed or not, include those on the perfect crystal, and the semilocal search for the defect's structures."]}}